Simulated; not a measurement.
{"formula": "MgSnF6", "space_group": "R-3", "property": "Seebeck coefficient against doping and temperature", "of": {"carriers": "holes"}, "method": {"name": "Boltzmann equation at a constant relaxation time, on r²SCAN's bands with spin–orbit coupling", "program": "The DFT code and BoltzTraP2 26.3.1", "known_error": "In our only tests with gaps over 1 eV in r²SCAN, on three oxides and TiCoSb, whose gaps reach 2.2 eV, it fell short of all 14 measured coefficients, typically by a third."}, "notes": ["BoltzTraP2 interpolated the bands from 91 k-points that symmetry leaves distinct, and misses further points near the edges by about 1 meV.", "Each mass is that of one parabolic band with as many holes and the same conductivity or Seebeck coefficient.", "The values without an axis are for grains of all orientations side by side.", "While one sign of carrier conducts, the coefficient depends on how the relaxation time changes with energy, and not on its length. The second set of values has scattering in proportion to the density of states, which in doped crystals missed measurements by more, nearly always falling short, and sometimes had the wrong sign.", "Doping only moves the Fermi level in the static crystal's bands, which is crude at 10²¹ per cm³. Phonon drag and polarons are left out, and whether the crystal can be so doped or so heated isn't calculated.", "The remaining notes are on the crystal's structure and ground state.", "The gap of a halide in r²SCAN is typically 25 to 35% too narrow, by our tests."], "caution": "Some of these results are doubtful; see the notes after them.", "values": {"net_doping_per_cm3": [1e+18, 1e+19, 1e+20, 1e+21], "seebeck_coefficient_microvolt_per_K": {"300 K": [859, 661, 462, 266], "600 K": [908, 709, 511, 312], "900 K": [938, 739, 541, 342]}, "seebeck_coefficient_with_scattering_by_density_of_states_microvolt_per_K": {"300 K": [801, 602, 405, 216], "600 K": [884, 685, 487, 290], "900 K": [923, 724, 526, 328]}, "seebeck_coefficient_by_axis_microvolt_per_K": {"a": {"300 K": [873, 675, 477, 279], "600 K": [914, 715, 517, 318], "900 K": [940, 742, 544, 345]}, "c": {"300 K": [840, 641, 443, 248], "600 K": [898, 699, 501, 303], "900 K": [933, 734, 536, 338]}}, "conductivity_over_relaxation_time_1e18_per_ohm_m_s": {"300 K": [0.0025, 0.025, 0.25, 2.5], "600 K": [0.0019, 0.019, 0.19, 1.8], "900 K": [0.0014, 0.014, 0.14, 1.4]}, "conductivity_over_relaxation_time_by_axis_1e18_per_ohm_m_s": {"a": {"300 K": [0.0022, 0.022, 0.22, 2.2], "600 K": [0.0017, 0.017, 0.17, 1.7], "900 K": [0.0014, 0.014, 0.14, 1.3]}, "c": {"300 K": [0.0032, 0.032, 0.31, 3.0], "600 K": [0.0021, 0.021, 0.21, 2.0], "900 K": [0.0015, 0.015, 0.15, 1.5]}}, "fermi_level_below_the_valence_band_top_eV": {"300 K": [-0.19, -0.13, -0.07, -0.01], "600 K": [-0.44, -0.33, -0.21, -0.08], "900 K": [-0.71, -0.53, -0.36, -0.17]}, "conductivity_mass_in_electron_masses": {"300 K": [11, 11, 11, 11], "600 K": [15, 15, 15, 15], "900 K": [20, 20, 20, 20]}, "seebeck_mass_in_electron_masses": {"300 K": [17, 17, 17, 17], "600 K": [12, 12, 12, 12], "900 K": [10, 10, 10, 10]}, "highest_power_factor_over_relaxation_time_1e10_W_per_m_K2_s": {"300 K": 17, "600 K": 18, "900 K": 16}, "doping_at_that_power_factor_per_cm3": {"300 K": 1e+21, "600 K": 1e+21, "900 K": 1e+21}, "seebeck_coefficient_at_that_power_factor_microvolt_per_K": {"300 K": 266, "600 K": 312, "900 K": 342}, "gap_of_these_bands_eV": 6.31}, "structure": {"cell": {"a": 5.194, "c": 13.744}, "sites": [["Mg", "3a", 0, 0, 0], ["Sn", "3b", 0, 0, 0.5], ["F", "18f", -0.0006, 0.3875, 0.7503]], "relaxed_in": "r²SCAN", "starting_structure": "a calculated one from the Materials Project"}, "ground_state": {"method": "r²SCAN", "program": "dft", "energy_above_hull_meV_per_atom": 0, "magnetic_order": "none"}, "notes_on_the_results": {"notes": ["The holes are so heavy that they may hop rather than move in bands, which the calculation assumes.", "The bands have a gap of 6.31 eV, against a gap of 6.32 eV without spin–orbit coupling.", "Within 0.3 eV of their top, the valence bands have maxima at Γ (one valley), at Γ (one valley, 0.02 eV lower), at a point near k = (0.37, 0.18, 0.3) (2 valleys, 0.22 eV lower), at the zone-boundary point k = (0.5, 0, 0.5) (3 valleys, 0.26 eV lower) and further off at other points. Here k is in the reciprocal axes of the conventional cell. Valleys with a barrier of under 15 meV between them count as one.", "The highest power factor is sought among the dopings of 10¹⁷ to 10²¹ per cm³ that give the coefficient the carriers' own sign, and leave the Fermi level within 0.5 eV of the gap. At 300, 600 and 900 K it is still rising at one of those limits.", "The remaining notes are on the crystal's structure and ground state.", "Learned potentials relaxed some other structures of this formula and put them higher, and DFT didn't calculate them, so one may still be lower."]}, "run_times": {"this_property": ["r²SCAN+SOC single point with band energies, 2 runs (8 atoms, 98 k-points): 6 s (bands at 52 k-points) and 7 s (bands at 60 k-points) on 16 vCPUs (AMD EPYC).", "r²SCAN+SOC single point with band energies (8 atoms, 98 k-points, bands at 3 k-points): 8 s on 4 vCPUs (Intel Xeon).", "BoltzTraP2, band interpolation and Boltzmann transport (8 atoms, 12 bands, 91 irreducible k-points): 13 s on 4 vCPUs (Intel Xeon).", "BoltzTraP2, band interpolation and search for valleys (8 atoms, 12 bands, 91 irreducible k-points): 4 s on 4 vCPUs (Intel Xeon).", "Together these used 5.1 vCPU-minutes."]}}